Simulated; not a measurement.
{"formula": "SrV13O18", "space_group": "P1", "property": "effective masses", "method": {"name": "r²SCAN+U without spin–orbit coupling or phonons, as the bare bands' conductivity masses, averaged over each edge's carriers at 300 K", "program": "The DFT code and BoltzTraP2 26.3.1"}, "notes": ["A carrier's mass is the harmonic mean over directions.", "The distance to the next band is the least at one k-point, among the states within 0.1 eV of the edge.", "The moments are held in their order, which a real crystal may have lost at 300 K. Another order, even of nearly the same energy, can halve or double a heavy mass.", "Values are capped at 50 mₑ. A heavier mass is only rough, and the interpolation's noise can make it far too light.", "These masses can depend strongly on the U, and with the same U two codes differed by a quarter in one of our tests. Real carriers in such a crystal may hop as small polarons, which are left out.", "The remaining notes are on the crystal's structure and ground state.", "In our tests on oxides, the gap in r²SCAN with a U missed measured ones by 0.5 eV on average, and was about as often too wide as too narrow.", "r²SCAN+U can choose the wrong magnetic order, or give one to a crystal that really has none.", "With a U, an order of the d orbitals can distort a crystal far more than it really does."], "caution": "Some of these results are doubtful; see the notes after them.", "values": {"electron_mass_mₑ": 15, "electron_masses_by_direction_mₑ": {"along c": 5.4, "at 21° from b": "over 50", "normal to the bc plane": "over 50"}, "electron_density_of_states_mass_mₑ": 10, "effective_density_of_conduction_states_at_300_K_per_cm3": 8.3e+20, "distance_to_the_next_conduction_band_of_its_spin_eV": 0.01, "hole_mass_mₑ": 15, "hole_masses_by_direction_mₑ": {"at 23° from c": 6.2, "at 2° from b": 32, "normal to the bc plane": "over 50"}, "hole_density_of_states_mass_mₑ": 9.7, "effective_density_of_valence_states_at_300_K_per_cm3": 7.6e+20, "distance_to_the_next_valence_band_of_its_spin_eV": 0.01}, "structure": {"cell": {"a": 7.179, "b": 7.767, "c": 7.77, "alpha": 111.02, "beta": 107.81, "gamma": 107.75}, "sites": [["Sr", "1a", 0, 0, 0], ["V", "1a", 0.0894, 0.51, 0.2054], ["V", "1a", 0.1361, 0.1824, 0.6928], ["V", "1a", 0.2543, 0.5763, 0.6575], ["V", "1a", 0.3608, 0.9481, 0.5971], ["V", "1a", 0.4103, 0.6282, 0.063], ["V", "1a", 0.45, 0.3122, 0.5231], ["V", "1a", 0.516, 0.0026, 0.0129], ["V", "1a", 0.5785, 0.6717, 0.5002], ["V", "1a", 0.6165, 0.3571, 0.9593], ["V", "1a", 0.6727, 0.0463, 0.4326], ["V", "1a", 0.7902, 0.4242, 0.3832], ["V", "1a", 0.8927, 0.7987, 0.3231], ["V", "1a", 0.9397, 0.4815, 0.8231], ["O", "1a", 0.0736, 0.6715, 0.4744], ["O", "1a", 0.1192, 0.3592, 0.9521], ["O", "1a", 0.1769, 0.0427, 0.4338], ["O", "1a", 0.2338, 0.7396, 0.9133], ["O", "1a", 0.2777, 0.433, 0.3894], ["O", "1a", 0.3294, 0.0912, 0.8521], ["O", "1a", 0.4023, 0.7843, 0.344], ["O", "1a", 0.4137, 0.4508, 0.7929], ["O", "1a", 0.5191, 0.1736, 0.2869], ["O", "1a", 0.5295, 0.8353, 0.7448], ["O", "1a", 0.6177, 0.5426, 0.2331], ["O", "1a", 0.6348, 0.2094, 0.6827], ["O", "1a", 0.6959, 0.902, 0.1775], ["O", "1a", 0.7566, 0.5627, 0.638], ["O", "1a", 0.8025, 0.2572, 0.1209], ["O", "1a", 0.8467, 0.925, 0.5754], ["O", "1a", 0.9043, 0.6285, 0.0694], ["O", "1a", 0.9547, 0.3127, 0.5569]], "relaxed_in": "r²SCAN+U (U = 1 eV on V)", "starting_structure": "a calculated one from the Materials Project"}, "ground_state": {"method": "r²SCAN+U", "program": "dft", "energy_above_hull_meV_per_atom": 3, "magnetic_order": "antiferromagnetic"}, "notes_on_the_results": {"notes": ["Electrons: 5.41 mₑ along c, 60 at 21° from b and 4400 normal to the bc plane, with a harmonic mean of 14.9. Their density-of-states mass, with all bands and valleys, is 10.3 mₑ. At the edge's own wavevector, the next band of its spin lies 0.13 eV higher. Among the states within 0.1 eV of the edge, that vertical distance falls to about 0.01 eV.", "Holes: 6.22 mₑ at 23° from c, 32.3 at 2° from b and 390 normal to the bc plane, with a harmonic mean of 15.4. Their density-of-states mass, with all bands and valleys, is 9.73 mₑ. At the edge's own wavevector, the next band of its spin lies 0.11 eV lower. Among the states within 0.1 eV of the edge, that vertical distance falls to about 0.01 eV.", "The gap of these bands, 0.61 eV, is well under HSE06's, 1.52, but HSE06 can overstate the gaps of such compounds, so either may be the nearer.", "The magnetic cell is twice as large as the crystal's primitive cell. That folds the bands, so the next band can be the same one, brought from another wavevector.", "The remaining notes are on the crystal's structure and ground state.", "The crystal's relaxation began in space group R-3 with 32 atoms in the primitive cell, and didn't keep that symmetry."], "on_the_method": {"known_error": "We have no test on magnets or on bands as narrow as its electrons' and holes', whose masses depend strongly on the functional and the U, and whose real carriers often hop as small polarons."}}, "run_times": {"this_property": ["r²SCAN+U single point with band energies, 4 runs (64 atoms, 75 k-points, spin-polarised): from 25 min (bands at 46 k-points) to 56 min (bands at 320 k-points) on 16 vCPUs (AMD EPYC), summing to 3.0 h.", "BoltzTraP2, band interpolation and Boltzmann transport (64 atoms, 40 bands, 302 irreducible k-points): 5 s on 4 vCPUs (AMD EPYC).", "Together these used 49 vCPU-hours."]}}